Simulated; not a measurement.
{"formula": "Cs2GdErTe4", "space_group": "P-3m1", "property": "band gap", "method": {"name": "HSE06, without phonons or spin–orbit coupling", "program": "our DFT code", "known_error": "In our tests on six semiconductors with 4f electrons in the core, HSE06's gap was narrower than the measured one, mostly an edge of absorption, by 0.35 eV on average and by up to 0.6."}, "notes": ["Whether the gap is direct is judged in the zone of the magnetic cell, which is twice as large as the crystal's primitive cell and folds its bands.", "Spin–orbit coupling, which is left out, may narrow this gap.", "In our tests on 257 tellurides, it took 0.2 eV off the gap in the median, and up to 0.6.", "Real 4f levels can lie within the gap, and absorb light below it.", "HSE06 with spin–orbit coupling isn't set up here for magnets.", "The remaining notes are on the crystal's structure and ground state.", "Er is calculated as trivalent, with its 4f electrons held in the core, so their moment and levels are left out. Its PAW file is pslibrary's, regenerated with an added f projector that was set by agreement with VASP.", "r²SCAN+rVV10 can choose the wrong magnetic order, or give one to a crystal that really has none."], "values": {"band_gap_eV": 1.95, "gap_type": "direct", "least_direct_gap_eV": 1.95, "band_gap_with_spin_orbit_eV": null}, "structure": {"cell": {"a": 4.496, "c": 17.688}, "sites": [["Cs", "2d", "1/3", "2/3", 0.2518], ["Gd", "1a", 0, 0, 0], ["Er", "1b", 0, 0, 0.5], ["Te", "2d", "1/3", "2/3", 0.594], ["Te", "2d", "1/3", "2/3", 0.9023]], "relaxed_in": "r²SCAN+rVV10", "starting_structure": "a calculated one from the Open Quantum Materials Database"}, "ground_state": {"method": "r²SCAN+rVV10", "program": "our DFT code", "energy_above_hull_meV_per_atom": 0, "band_gap_eV": 1.59, "magnetic_order_without_the_4f_moments_of_Er": "antiferromagnetic"}, "run_times": {"this_property": ["Our DFT code, HSE06 single point with band energies (16 atoms, 18 k-points, bands at 8 k-points, spin-polarised): 7.6 min on 32 vCPUs (AMD EPYC).", "Our DFT code, PBEsol+U single point (16 atoms, 6 k-points, spin-polarised): 11 s on 4 vCPUs (AMD EPYC).", "Our DFT code, HSE06 single point (16 atoms, 18 k-points, spin-polarised): 3.0 min on 32 vCPUs (AMD EPYC).", "Together these used 5.7 vCPU-hours."]}}